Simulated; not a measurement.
{"material": "I4/mcm Ta₂B(001) on Cmcm CrB(010)", "family": "joints between two conductors", "design": {"substrate": "CrB", "film": "Ta2B", "fit": 1}, "method": "One abrupt interface between two stoichiometric slabs in vacuum, at 0 K, with the film strained to the substrate. Indices are on the axes of each space group's standard setting. Each crystal was relaxed beforehand in r²SCAN+rVV10 in VASP. The learned potential PET-MAD ranked its faces and endings, and with D3 chose the arrangement, and but for magnetic metals and some other magnets set the film's thinning and inner displacements and each slab's far face, which DFT holds as they are. r²SCAN+rVV10 in our DFT code (PAW, 480 eV, dipole correction) relaxed up to 6 Å on each side of the interface, and the same atoms of each slab alone, for up to three pairs of endings. The values are those of the pair with the highest work of separation less the cost of its two cuts, which is the potential's less what the bare slabs gain in DFT.", "check_against_measurements": {"summary": "The works were compared with published values for 30 pairs. The 6 pairs of solid elements, whose values rest on estimated surface energies, were 0.27 J/m² off (root mean square), but the 24 of a metal on a carbide, nitride or boride, mostly measured as liquid drops and then raised by 28% (the median by which the solid metals' calculated surface energies exceed their liquids' measured surface tensions), were 1.3 J/m² too high on average, and their differences hardly beat predicting none (1.15 against 1.26 J/m²). The work functions of 41 faces, nearly all of elements, were 0.31 eV off, and 0.11 eV too low on average. Works between other compounds, and the distance, are unchecked. About a fifth of the library was added after this comparison: most of its magnets, ordered alloys and semimetals, every crystal of over 24 atoms, and those with Pr, Nd or a noble gas.", "properties": {"work of separation": {"bar": "missed, with an error in a change of 1.18 J/m², against a bar of 0.45 and 1.44 for predicting no change", "least_change_taken_as_resolved": "1.45 J/m²"}, "contact potential": {"bar": "missed, with an error in a change of 0.41 eV, against a bar of 0.30 and 0.82 for predicting no change", "least_change_taken_as_resolved": "0.45 eV"}}}, "warnings": ["Nothing tests how far the two crystals would react in time, or whether this interface could be grown. Other faces, endings or oxygen contents can give very different values."], "substrate": {"formula": "CrB", "space_group": "Cmcm", "lattice_lengths_A": [2.905, 7.79, 2.899], "face": "(010)", "cells_in_the_ending": 1, "outer_planes_before_relaxing": "Cr, B at 0.6 Å, B at 1.6 Å, Cr at 2.3 Å", "on_the_relaxed_bare_face": "each element's outermost atom lies at a depth of 0.0 Å for Cr and 0.4 Å for B", "bare_work_function_eV": 4.25}, "film": {"formula": "Ta2B", "space_group": "I4/mcm", "lattice_lengths_A": [5.768, 5.768, 4.861], "face": "(001)", "cells_in_the_ending": 1, "outer_planes_before_relaxing": "Ta₄, B₂ at 1.2 Å, Ta₄ at 2.4 Å", "on_the_relaxed_bare_face": "each element's outermost atom lies at a depth of 0.0 Å for Ta and 1.1 Å for B", "note": "The lattice lengths are the unstrained crystal's, and the bare levels the strained film's.", "bare_work_function_eV": 5.0}, "fit": "1 cell of Ta₂B(001) on 4 of CrB(010), with [100] along [001], in 33.7 Å² and 78 atoms; the film is strained by +0.7% and +0.5% in the plane and −0.4% along its normal", "values": {"work_of_separation_J_per_m2": 6.4, "shortest_distance_across_A": 2.49, "contact_potential_eV": 0.74}, "standard_errors": {}, "definitions": {"work_of_separation_J_per_m2": "The energy to part the interface into two relaxed slabs, with the film still strained.", "shortest_distance_across_A": "The shortest distance between an atom of the substrate and one of the film.", "contact_potential_eV": "The film's work function less the substrate's, on the bare faces that join."}, "search": ["the learned potential PET-MAD, with D3's dispersion, relaxed 48 placings of 6 pairs of endings, and has a work of separation of 6.95 J/m² for this one", "CrB ends, before relaxing and in one cell of its face, in Cr, B at 0.6 Å, B at 1.6 Å, Cr at 2.3 Å", "Ta₂B ends, before relaxing and in one cell of its face, in Ta₄, B₂ at 1.2 Å, Ta₄ at 2.4 Å"], "other_endings": ["in the same DFT with CrB ending in B, Cr at 0.6 Å, Cr at 2.3 Å, B at 2.9 Å and Ta₂B ending in B₂, Ta₄ at 1.2 Å, B₂ at 2.4 Å, which ranks 0.28 J/m² behind: contact potential +0.47 eV and work of separation 6.00 J/m², with a bare work function of 5.01 eV for CrB, a bare work function of 5.48 eV for Ta₂B and B–B nearest across (its joined cell's furthest atom, of B, moved 0.29 Å)", "in the same DFT with Ta₂B ending in B, Ta₄ at 1.2 Å, B₂ at 2.4 Å (the cut goes through a plane of B₂, and leaves it partly filled, with B), which ranks 0.63 J/m² behind: contact potential +0.98 eV and work of separation 5.79 J/m², with a bare work function of 5.23 eV for Ta₂B and B–Cr nearest across (its joined cell's furthest atom, of B, moved 0.92 Å)"], "bonding": "shortest distance across 2.49 Å (Ta–Cr, the film's atom first); contacts within 1.17 times their covalent radii and 0.7 Å of both atoms' shortest: Ta–Cr 35.6 per nm² at 2.49–2.83 Å, Ta–B 11.9 per nm² at 2.55–2.56 Å", "structure": {"cell_A": [[5.797, 0.0, 0.0], [0.0, 5.809, 0.0], [0.0, 0.0, 35.84]], "symbols": "Cr B B Cr Cr B B Cr Cr B B Cr Cr B B Cr Cr B B Cr Cr B B Cr Cr B B Cr Cr B B Cr Cr B B Cr Cr B B Cr Cr B B Cr Cr B B Cr B B Ta Ta Ta Ta B B Ta Ta Ta Ta B B Ta Ta Ta Ta B B Ta Ta Ta Ta B B Ta Ta Ta Ta", "substrate_atoms": 48, "positions_from_the_learned_potential_A": [[2.17, 2.9, 6.88], [0.73, 1.45, 7.31], [2.17, 1.45, 8.4], [0.73, 0.0, 9.04], [2.17, 1.45, 10.65], [0.72, 0.0, 11.27], [2.17, 0.0, 12.28], [0.72, 1.45, 12.9], [2.18, 2.91, 14.51], [0.72, 1.44, 15.13], [2.17, 1.46, 16.16], [0.72, 0.0, 16.77], [2.17, 5.81, 6.88], [0.73, 4.35, 7.31], [2.17, 4.36, 8.4], [0.73, 2.91, 9.04], [2.17, 4.36, 10.65], [0.72, 2.9, 11.27], [2.17, 2.9, 12.28], [0.73, 4.36, 12.9], [2.18, 5.81, 14.51], [0.73, 4.37, 15.13], [2.18, 4.36, 16.17], [0.72, 2.91, 16.71], [5.07, 2.9, 6.88], [3.62, 1.45, 7.31], [5.07, 1.45, 8.4], [3.62, 0.0, 9.04], [5.07, 1.45, 10.65], [3.62, 0.0, 11.27], [5.07, 0.0, 12.28], [3.62, 1.45, 12.9], [5.07, 2.91, 14.51], [3.62, 1.48, 15.15], [5.07, 1.45, 16.16], [3.62, 0.0, 16.71], [5.07, 5.81, 6.88], [3.62, 4.35, 7.31], [5.07, 4.36, 8.4], [3.62, 2.91, 9.04], [5.07, 4.36, 10.65], [3.62, 2.9, 11.27], [5.07, 2.9, 12.28], [3.62, 4.36, 12.9], [5.07, 0.0, 14.51], [3.63, 4.34, 15.15], [5.08, 4.36, 16.17], [3.62, 2.91, 16.83], [0.73, 5.81, 28.96], [3.62, 2.91, 28.96], [4.61, 0.99, 28.33], [2.64, 4.83, 28.33], [5.54, 3.89, 28.33], [1.71, 1.92, 28.33], [3.62, 2.9, 27.13], [0.73, 0.0, 27.14], [1.7, 3.88, 25.9], [5.55, 1.93, 25.9], [2.65, 0.98, 25.9], [4.6, 4.84, 25.9], [0.72, 5.81, 24.66], [3.62, 2.9, 24.66], [4.6, 0.96, 23.48], [2.65, 4.86, 23.48], [5.57, 3.88, 23.48], [1.68, 1.93, 23.48], [3.62, 2.91, 22.37], [0.73, 0.0, 22.11], [1.7, 3.83, 21.06], [5.55, 1.98, 21.06], [2.7, 0.98, 21.06], [4.55, 4.84, 21.06], [0.73, 0.0, 20.05], [3.63, 2.91, 19.74], [4.73, 1.07, 18.67], [2.52, 4.75, 18.67], [5.46, 4.02, 18.67], [1.79, 1.8, 18.67]], "relaxed_positions_A": [[2.17, 2.9, 6.88], [0.73, 1.45, 7.31], [2.17, 1.45, 8.4], [0.73, 0.0, 9.04], [2.17, 1.45, 10.65], [0.72, 0.0, 11.27], [2.17, 0.0, 12.28], [0.72, 1.45, 12.91], [2.18, 2.91, 14.54], [0.73, 1.44, 15.17], [2.18, 1.45, 16.2], [0.72, 0.0, 16.82], [2.17, 5.81, 6.88], [0.73, 4.35, 7.31], [2.17, 4.36, 8.4], [0.73, 2.91, 9.04], [2.17, 4.36, 10.65], [0.72, 2.9, 11.27], [2.17, 2.9, 12.28], [0.72, 4.36, 12.91], [2.17, 5.81, 14.53], [0.72, 4.37, 15.17], [2.17, 4.35, 16.2], [0.72, 2.9, 16.75], [5.07, 2.9, 6.88], [3.62, 1.45, 7.31], [5.07, 1.45, 8.4], [3.62, 0.0, 9.04], [5.07, 1.45, 10.65], [3.62, 0.0, 11.27], [5.07, 0.0, 12.28], [3.62, 1.45, 12.91], [5.07, 2.9, 14.54], [3.62, 1.47, 15.18], [5.08, 1.45, 16.2], [3.62, 0.0, 16.75], [5.07, 5.81, 6.88], [3.62, 4.35, 7.31], [5.07, 4.36, 8.4], [3.62, 2.91, 9.04], [5.07, 4.36, 10.65], [3.62, 2.9, 11.27], [5.07, 2.9, 12.28], [3.62, 4.36, 12.91], [5.07, -0.0, 14.53], [3.62, 4.34, 15.18], [5.07, 4.36, 16.2], [3.62, 2.9, 16.84], [0.73, 5.81, 29.03], [3.62, 2.91, 29.03], [4.61, 0.99, 28.4], [2.64, 4.83, 28.4], [5.54, 3.89, 28.4], [1.71, 1.92, 28.4], [3.62, 2.9, 27.2], [0.73, 0.0, 27.2], [1.7, 3.88, 25.97], [5.55, 1.93, 25.97], [2.65, 0.98, 25.97], [4.6, 4.84, 25.97], [0.72, 5.81, 24.73], [3.62, 2.9, 24.73], [4.59, 0.96, 23.56], [2.66, 4.85, 23.56], [5.56, 3.87, 23.56], [1.68, 1.94, 23.56], [3.62, 2.9, 22.37], [0.72, 0.0, 22.29], [1.68, 3.85, 21.14], [5.56, 1.96, 21.14], [2.68, 0.96, 21.14], [4.56, 4.84, 21.14], [0.72, 0.0, 20.03], [3.62, 2.9, 19.93], [4.71, 1.09, 18.71], [2.53, 4.72, 18.71], [5.44, 4.01, 18.71], [1.8, 1.8, 18.71]], "largest_force_eV_per_A": 0.038}, "run_times": ["structure search with the learned potential PET-MAD and D3 (78 atoms): 242 s on 16 vCPUs (AMD EPYC).", "r²SCAN+rVV10 relaxation of a slab in our DFT code, 8 runs (30 to 78 atoms): 61 to 560 s each on 16 vCPUs (Intel Xeon).", "r²SCAN+rVV10 single point of a slab in our DFT code, 8 runs (30 to 78 atoms): 15 to 256 s each on 16 vCPUs (AMD EPYC, Intel Xeon)."]}